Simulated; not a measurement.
{"formula": "Na5GdMo4O16", "space_group": "I4_1/a", "property": "magnetic ground state among collinear orders", "method": {"name": "r²SCAN", "program": "dft", "known_error": "On compounds whose moments are Gd's in our tests, it told rightly whether a magnet has a net moment or is an antiferromagnet in 74 of 88, and gave a net moment to 14 of the 68 antiferromagnets. Its competing phases and elements may have used any of our builds. Put on one zero, their energies agreed within 0.13 meV per atom in nine of ten, but about one magnetic run in fifty ended in another state."}, "notes": ["The moments are spins alone, and a site's is that within a sphere whose radius is about 0.4 of its atom's shortest bond.", "In a wide-gap oxide of Ti, V, Nb, Ta, Mo or W, the gap in r²SCAN is typically 0 to 15% below the measured edge of absorption, by our tests."], "caution": "Some of these results are doubtful; see the notes after them.", "values": {"magnetic_order": "ferromagnetic", "kind_of_order_is_decided_in_this_method": false, "net_moment_μB_per_formula_unit": 7.0, "magnetisation_T": 0.22, "site_moments_μB": {"Gd": 6.89}}, "structure": {"origin_choice": 2, "cell": {"a": 11.432, "c": 11.368}, "sites": [["Na", "4a", 0, 0.25, 0.125], ["Na", "16f", 0.1215, 0.0459, 0.843], ["Gd", "4b", 0, 0.25, 0.625], ["Mo", "16f", 0.0943, 0.0686, 0.3611], ["O", "16f", 0.0297, 0.3983, 0.2746], ["O", "16f", 0.061, 0.3636, 0.7913], ["O", "16f", 0.0838, 0.4313, 0.562], ["O", "16f", 0.1803, 0.4656, 0.9822]], "relaxed_in": "r²SCAN", "starting_structure": "a calculated one from the Materials Project"}, "ground_state": {"method": "r²SCAN", "program": "dft", "energy_above_hull_meV_per_atom": 0}, "notes_on_the_results": {"notes": ["The lowest orders that were compared lie within 1 meV per magnetic atom of each other, so in this method the crystal would order only below about 10 K, if at all, unless other pairs of spins couple more strongly.", "The magnetic order is undecided, since the lowest states are too close to rank with confidence. One of them has opposed spins and no net moment, and the values are for another.", "This is the lowest state found from five collinear starts. With the full k-points, and relaxed only where that promised a gain, the best other state, in which the share of Gd–Gd pairs that are opposed is all at 6.38 Å, lies within 0.1 meV per Gd of it."]}}